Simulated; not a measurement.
{"formula": "Sc4AgGa3", "space_group": "P4/mmm", "property": "plasma frequency and Fermi velocity", "method": {"name": "r²SCAN", "program": "The DFT code and BoltzTraP2 26.3.1", "known_error": "In our tests on 28 metals, its plasma frequencies missed the measured ones by 13% in the median and were mostly too high, most of all in the magnets Fe and FeSn, at 1.7 and 2.6 times the measured."}, "notes": ["BoltzTraP2 interpolated the bands from 320 irreducible k-points. The sums over the Fermi surface are at 300 K, without spin–orbit coupling. The plasma frequency is Drude's, unscreened. All electrons are taken to have one mean free path λ, which isn't calculated. Correlations that make electrons heavier are left out."], "structure": {"cell": {"a": 4.735, "c": 6.786}, "sites": [["Sc", "4i", 0, 0.5, 0.2532], ["Ag", "1a", 0, 0, 0], ["Ga", "1b", 0, 0, 0.5], ["Ga", "1c", 0.5, 0.5, 0], ["Ga", "1d", 0.5, 0.5, 0.5]], "relaxed_in": "r²SCAN", "starting_structure": "a calculated one from the Alexandria database"}, "values": {"plasma_frequency_eV": 2.93, "rms_fermi_velocity_1e5_m_per_s": 3.24, "resistivity_times_mean_free_path_1e-16_ohm_m2": 20.6, "lowest_plasma_frequency_eV": 2.9, "highest_plasma_frequency_eV": 3.0, "resistivity_times_mean_free_path_along_best_axis_1e-16_ohm_m2": 20.2, "resistivity_times_mean_free_path_along_worst_axis_1e-16_ohm_m2": 20.8}, "ground_state": {"method": "r²SCAN", "program": "dft", "energy_above_hull_meV_per_atom": 28, "magnetic_order": "none"}, "notes_on_the_results": {"notes": ["The plasma frequency is 2.90 eV in the ab plane and 3.00 along c, with a root mean square of 2.93. On their own k-mesh, these sums have 0.60 states per eV and atom at the Fermi level.", "The resistivity times λ is 20.8 × 10⁻¹⁶ Ω m² in the ab plane and 20.2 along c, with a harmonic mean of 20.6."]}, "run_times": {"this_property": ["r²SCAN single point with band energies, 2 runs (8 atoms, 294 k-points): 11 s (bands at 60 k-points) and 15 s (bands at 144 k-points) on 4 vCPUs (AMD EPYC).", "r²SCAN single point with band energies, 3 runs (8 atoms, 294 k-points, bands at 320 k-points): 10 to 12 s each on 16 vCPUs (AMD EPYC), summing to 34 s.", "BoltzTraP2, band interpolation and Boltzmann transport, 3 runs (8 atoms, 6 bands): from 3 s (144 irreducible k-points) to 5 s (60 irreducible k-points) on 4 vCPUs (AMD EPYC), summing to 12 s.", "Together these used 12 vCPU-minutes."]}}